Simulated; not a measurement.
{"formula": "Ag2Cu(NO3)4", "space_group": "P-1", "property": "vacancy", "of": {"defect": "Cu vacancy", "charge": 0}, "method": {"name": "r²SCAN supercell, relaxed in a fixed cell", "program": "dft", "known_error": "In 25 pure metals the vacancy's energy was 0.3 eV from the measured one on average and up to 1.1 eV off, and five vacancies other than O's in compounds with a gap were 0.2 to 1.1 eV too low; no alloy or metallic compound was checked, and of magnetic compounds only two oxides, whose O vacancies were 0.3 and 0.9 eV too high."}, "notes": ["Only the neutral defect was calculated, though in a crystal with a gap a charged one may cost less.", "An element's sites are numbered in the order in which the structure lists them.", "The remaining notes are on the crystal's structure and ground state.", "r²SCAN can choose the wrong magnetic order, or give one to a crystal that really has none."], "caution": "The crystal's structure or ground state is in some doubt; see the notes after the results.", "values": {"formation_energy_with_its_atom_put_in_its_element_eV": null, "element_as": null, "change_of_net_moment_muB": null}, "structure": {"cell": {"a": 7.549, "b": 8.035, "c": 8.623, "alpha": 66.06, "beta": 87.53, "gamma": 86.49}, "sites": [["Ag", "2i", 0.0552, 0.7965, 0.5321], ["Ag", "2i", 0.4263, 0.291, -0.0137], ["Cu", "1a", 0, 0, 0], ["Cu", "1h", 0.5, 0.5, 0.5], ["N", "2i", 0.0915, 0.3436, 0.778], ["N", "2i", 0.2253, 0.8489, 0.8369], ["N", "2i", 0.2946, 0.4026, 0.2978], ["N", "2i", 0.3975, 0.8664, 0.3085], ["O", "2i", 0.0344, 0.6789, 0.2959], ["O", "2i", 0.0967, 0.9168, 0.7406], ["O", "2i", 0.1393, 0.215, 0.9223], ["O", "2i", 0.1787, 0.4814, 0.7257], ["O", "2i", 0.2183, 0.8588, 0.9814], ["O", "2i", 0.2297, 0.4057, 0.1686], ["O", "2i", 0.2382, 0.311, 0.4436], ["O", "2i", 0.2933, 1.0008, 0.2657], ["O", "2i", 0.3582, 0.728, 0.448], ["O", "2i", 0.3559, 0.7733, 0.7987], ["O", "2i", 0.4294, 0.5005, 0.2831], ["O", "2i", 0.466, 0.1431, 0.7715]], "relaxed_in": "r²SCAN", "starting_structure": "a calculated one from the Materials Project"}, "ground_state": {"method": "r²SCAN", "program": "dft", "energy_above_hull_meV_per_atom": 0, "magnetic_order": "ferromagnetic", "kind_of_order_is_decided_in_this_method": false}, "notes_on_the_results": {"notes": ["Its energy isn't settled. Of the 69 atoms over 5.1 Å away, it moves 1 by more than the 0.5 Å that is allowed. The largest such move is Ag's 0.68 Å, so the supercell may be too small for it, or the crystal unstable. In a supercell of 114 atoms that repeats every 11.2 Å, the calculation gave 2.83 eV for the vacancy on Cu1, against fcc Cu (space group Fm-3m). The cell's net moment changed by −3.00 μB. A lone vacancy's energy in this crystal may be very different, so nothing here counts as a value. A learned potential (PET-OMat) gave DFT its first guess. Six further starting structures for DFT had a new bond between two of the vacancy's anions. Those gave no clearly lower form.", "The remaining notes are on the crystal's structure and ground state.", "The magnetic order is undecided, since the lowest states are too close to rank with confidence.", "The gap depends on the order: in r²SCAN and on the same k-points, another state, with opposed spins and no net moment, has a gap that is 0.10 eV wider.", "Without a U, the gap in r²SCAN of a compound with moments on an open d shell can be several times too narrow."]}, "run_times": {"this_property": ["The learned potential PET-OMat, relaxations of a supercell with a vacancy (113 atoms, 2 defect positions): 6.6 min on 16 vCPUs (AMD EPYC).", "r²SCAN relaxation in a fixed cell, 15 runs (6 k-points, spin-polarised): from 67 s (113 atoms, 10 steps) to 7.8 min (113 atoms, 13 steps) on 16 vCPUs, summing to 44 min.", "r²SCAN single point, 20 runs (spin-polarised): from 25 s (38 atoms, 18 k-points) to 4.3 min (113 atoms, 12 k-points) on 16 vCPUs, summing to 31 min.", "Together these used 22 vCPU-hours.", "Its runs, timed or not, include those on the perfect crystal, but not any shared ones behind its element's energy."]}}